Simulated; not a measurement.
{"formula": "CoAuTe4", "space_group": "P2/m", "property": "electric field gradients and quadrupole couplings", "method": {"name": "r²SCAN+rVV10", "program": "dft", "known_error": "These runs use the DFT code's usual PAW data, as the ground state did."}, "notes": ["The gradients are for atoms at rest. Vzz is the tensor's principal value of largest size. A coupling is the size of eQVzz/h, for the isotope's tabulated quadrupole moment Q (Stone, IAEA, INDC(NDS)-0833, 2021). A site's number counts its element's sites in the structure's order.", "Spin–orbit coupling is left out, which can move the gradients at and beside Au and Te. In our tests it moved some heavy elements' by next to nothing, and Bi's in Bi₂Se₃ by over half.", "The gradients are those of the magnetic state, whose order, uneven filling of the orbitals or slight distortion can give a site a gradient or an asymmetry that the structure's symmetry forbids. Where it makes a site's atoms differ, the largest is given. An NQR line leaves out the hyperfine field of that order, which would split it."], "caution": "Some of these results are doubtful; see the notes after them.", "structure": {"cell": {"a": 5.26, "b": 3.948, "c": 7.31, "beta": 89.02}, "sites": [["Co", "1a", 0, 0, 0], ["Au", "1f", 0, 0.5, 0.5], ["Te", "2m", 0.2282, 0, 0.6883], ["Te", "2n", 0.2747, 0.5, 0.1158]], "relaxed_in": "r²SCAN+rVV10", "starting_structure": "a calculated one, made by putting other elements into a structure from the Materials Project or the Crystallography Open Database and relaxing it with the learned potential PET-OMat"}, "values": {"sites": {"Co": {"Vzz_1e21_V_per_m2": 2.11, "asymmetry": 0.67, "isotope": "59Co", "quadrupole_coupling_size_MHz": 21.4, "highest_NQR_line_MHz": 4.37}, "Au": {"Vzz_1e21_V_per_m2": 24.7, "asymmetry": 0.32, "Vzz_axis": "at 87° to its shortest bond (to Te)", "isotope": "197Au", "quadrupole_coupling_size_MHz": 327, "highest_NQR_line_MHz": 166}, "Te1": {"Vzz_1e21_V_per_m2": -22.0, "asymmetry": 0.48}, "Te2": {"Vzz_1e21_V_per_m2": 38.6, "asymmetry": 0.05}}}, "ground_state": {"method": "r²SCAN+rVV10", "program": "dft", "energy_above_hull_meV_per_atom": 6, "magnetic_order": "ferromagnetic"}, "notes_on_the_results": {"notes": ["By Löwdin's projections in the DFT code, Au's d orbitals hold 9.57 electrons, and dxy + dx²−y² − (dxz + dyz)/2 − dz² is −0.22, with z along the axis of Vzz. These counts move charge from anions to cations, so they compare only between sites with like neighbours, and to about 0.03 electron. A positive imbalance makes Vzz more positive, but uneven p orbitals, which aren't counted, often outweigh it.", "The gradient at Au is less sure than the known error says. Those of linear gold(I) were 11 to 38% too small, and those of square-planar gold(III) up to 1.9 mm/s off, most of all where the measured one is near zero.", "At Co, Te1 and Te2, a coarser mesh of k-points may change the gradient by up to a quarter, or by 0.04 × 10²¹ V/m² where it is small.", "The remaining notes are on the crystal's structure and ground state.", "DFT often gives a metal weak moments that the real one lacks, so this one's may not be real."]}, "run_times": {"this_property": ["r²SCAN+rVV10 single point with electric field gradients (6 atoms, 2,464 k-points, spin-polarised): 2.2 min on 16 vCPUs (Intel Xeon).", "r²SCAN+rVV10 single point with electric field gradients on a coarser k-mesh as a check (6 atoms, 1,152 k-points, spin-polarised): 1.7 min on 16 vCPUs (Intel Xeon).", "r²SCAN+rVV10 single point (6 atoms, 560 k-points, spin-polarised): 55 s on 16 vCPUs (AMD EPYC).", "Together these used 77 vCPU-minutes."]}}